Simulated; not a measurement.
{"material": "amorphous Si₇₈B₁₂Al₁₀ oxynitride with 20% N", "nominal_atomic_percent": {"Al": 3.68, "B": 4.41, "N": 12.64, "O": 50.57, "Si": 28.7}, "how_its_cells_were_made": "The learned potential PET-MAD-S 1.6 cooled 6 melts of about 100 atoms (starting temperature 4300 to 4500 K) at 120 K/ps, with its pressure corrected to DFT's, to 45% of their starting temperature, and then to 300 K in a few ps. VASP, in r²SCAN+rVV10 without spin, then relaxed each glass's atoms and volume at 0 K. Springs kept the hot anions from pairing. So fast a quench leaves more disorder than a real glass has, and the composition may really crystallise or unmix.", "caution": "Some of these results are doubtful; see the notes after them.", "cell": "Number 3 of 6. One cell's values scatter about the glass's.", "atoms_in_the_cell": {"Al": 3, "B": 4, "N": 13, "O": 49, "Si": 29}, "structure": {"method": "A learned potential's quench, last relaxed in r²SCAN+rVV10 by our DFT code.", "cubic_cell_side_angstrom": 10.981, "positions_angstrom": {"Al": [[0.94, 8.79, 6.22], [3.14, 8.96, 8.81], [2.24, 1.02, 9.03]], "B": [[9.75, 8.98, 10.85], [7.68, 7.61, 0.05], [6.39, 0.89, 0.22], [1.25, 3.65, 1.79]], "N": [[7.33, 0.14, 0.88], [4.88, 8.09, 5.34], [2.34, 4.56, 2.15], [3.63, 2.14, 8.8], [0.35, 5.29, 4.05], [4.46, 6.26, 1.01], [5.52, 1.69, 10.76], [8.0, 6.81, 1.23], [1.85, 3.82, 7.54], [9.41, 1.46, 6.77], [6.6, 7.16, 10.13], [10.77, 8.3, 10.03], [3.26, 8.89, 3.2]], "O": [[0.92, 3.32, 0.51], [8.43, 8.71, 10.73], [3.99, 8.05, 9.92], [3.71, 3.79, 10.95], [9.62, 4.57, 0.88], [7.9, 9.12, 2.47], [0.83, 2.62, 5.1], [3.17, 2.21, 6.19], [0.5, 9.56, 2.86], [9.3, 2.07, 0.53], [9.11, 6.0, 5.67], [10.21, 4.05, 7.07], [6.84, 7.15, 3.72], [5.66, 10.38, 2.92], [2.24, 9.64, 0.95], [2.91, 6.31, 4.22], [4.07, 9.79, 7.6], [1.97, 10.29, 9.42], [7.46, 4.61, 2.45], [1.44, 8.52, 7.97], [2.63, 8.69, 5.69], [1.41, 7.18, 2.27], [7.57, 5.76, 7.91], [7.58, 3.51, 6.55], [0.34, 3.12, 2.69], [0.27, 7.55, 5.35], [2.82, 1.18, 10.89], [0.19, 10.32, 6.11], [9.42, 3.37, 4.7], [5.69, 8.8, 0.86], [9.49, 7.24, 3.43], [1.11, 1.27, 7.57], [4.17, 10.71, 5.0], [5.0, 3.74, 2.17], [9.6, 7.52, 7.73], [6.08, 5.66, 5.66], [9.46, 0.52, 2.63], [7.3, 2.15, 2.51], [4.98, 3.87, 7.04], [0.42, 5.83, 8.76], [10.19, 10.02, 0.6], [10.57, 3.4, 9.48], [7.31, 4.63, 10.62], [3.34, 0.52, 2.47], [7.39, 7.84, 6.28], [9.07, 6.2, 9.86], [10.49, 10.54, 8.57], [0.86, 0.77, 1.53], [6.04, 3.37, 4.49]], "Si": [[8.42, 6.76, 6.91], [1.74, 5.81, 3.14], [8.07, 7.54, 2.75], [6.61, 9.79, 1.75], [1.6, 2.5, 6.46], [10.56, 0.42, 7.13], [4.07, 2.34, 10.41], [2.35, 0.28, 1.21], [6.4, 3.46, 2.91], [0.32, 4.27, 8.26], [4.12, 9.48, 6.05], [4.13, 10.39, 3.39], [7.48, 5.85, 9.52], [10.69, 10.69, 1.99], [6.2, 4.07, 5.94], [9.12, 3.0, 6.31], [3.96, 4.73, 1.31], [8.39, 1.3, 1.67], [3.44, 7.78, 4.47], [3.59, 3.17, 7.47], [6.31, 7.19, 5.24], [10.31, 3.31, 0.11], [10.27, 6.92, 9.1], [10.28, 6.51, 4.65], [0.56, 9.44, 9.06], [5.08, 7.44, 0.03], [8.08, 5.11, 1.04], [10.92, 3.62, 4.16], [1.82, 8.75, 2.28]]}}, "density": {"method": "The volume that VASP's r²SCAN+rVV10 gave after the learned potential's quench.", "known_error": "It was 4% from the measured density (root mean square) in 45 oxide glasses and dense films.", "g_per_cm3": 2.39}, "thermal_conductivity": {"method": "Calculated by the harmonic theory of Allen and Feldman, in r²SCAN+rVV10 without spin, by our plane-wave PAW DFT code. That relaxed the cell's atoms again at its volume, to 0.003 eV/Å, and found its force constants by perturbation theory, at 500 eV and Γ. They were interpolated to 4×4×4 wavevectors, with the long-ranged forces of the Born charges. A mode's diffusivity sums its couplings to the others by the heat flux, and we gave that sum's delta function a Gaussian's standard deviation of 1.7 meV, which is four spacings of the lower half of the modes. The modes have Bose–Einstein statistics, and the structure is frozen at every temperature. Anharmonicity, the long free paths of sound waves, any electrons' heat and a film's interfaces are left out.", "known_error": "It usually reads low, and it failed its check on films. For about 55 bulk oxide glasses at room temperature, it gave a median 0.8 of the measured value, and 0.65 to 1.1 for eight in ten. About a quarter of those were measured as diffusivities, which we multiplied by our own heat capacities. For 19 oxide and nitride films the median was 0.8 too, but that range was 0.5 to 1.6, and it predicted the changes between one laboratory's films no better than assuming none. In–Zn and In–Ga–Zn oxides read 0.45 to 0.75, and no oxide of Hf or Zr could be checked. Other temperatures are nearly unchecked, and the cold values can be much lower still, as Si₃N₄'s was at 100 K.", "at_300_k_w_per_m_k": 0.894, "along_x_y_and_z_at_300_k_w_per_m_k": [0.958, 0.82, 0.905], "by_temperature_w_per_m_k": {"100 K": 0.397, "150 K": 0.582, "200 K": 0.717, "250 K": 0.818, "300 K": 0.894, "400 K": 1.0, "500 K": 1.07, "600 K": 1.11}}, "dielectric_response": {"method": "Perturbation theory in r²SCAN+rVV10 by our DFT code, on a shifted 2×2×2 mesh, with the ions' part from the harmonic modes at Γ. One soft mode can dominate that part in a cell.", "known_error": "These weren't themselves checked against measurements. In 356 oxide cells both constants were a median 2% above those of a method in VASP, whose static constant erred by about 25% against measured oxides. That one was 1.6 to 1.8 times too high for five of nine films with much La or Zr, and only 0.4 to 0.6 of the four highest measured constants, those of Nb₂O₅, SrTa₂O₆, LaLuO₃ and a bismuth borate.", "electronic_dielectric_constant": 2.5, "static_dielectric_constant": 4.72, "mean_born_charges_e": {"Al": 2.7, "B": 1.99, "N": -1.97, "O": -1.7, "Si": 3.2}}, "notes_on_the_results": {"caution": ["In this cell, as last relaxed in r²SCAN+rVV10 by our DFT code, boron has only two neighbours within 2 Å at 1 of 4 sites. The learned potential's fast quench often leaves such atoms, which a real glass needn't have. In r²SCAN+rVV10, cells with them typically have a harmonic mode at 1,800 to 2,100 cm⁻¹, which cells without them lack."]}, "run_times": ["r²SCAN+rVV10 relaxation, perturbation theory with a field and Allen–Feldman sums in our DFT code (98 atoms): 576 s on 16 vCPUs (Intel Xeon)."]}